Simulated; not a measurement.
{"formula": "TiV6Fe2", "space_group": "C2/m", "property": "electric field gradients and quadrupole couplings", "method": {"name": "r²SCAN", "program": "dft", "known_error": "In our tests on 74 crystals, none a known magnet or with a U, 83 quadrupole couplings lay typically 10% from the measured ones, but small ones can be far off, and in four salts with nearly degenerate d orbitals Fe's Mössbauer splittings were mostly 1.6 to 3 times too large."}, "notes": ["The gradients are for atoms at rest. Vzz is the tensor's principal value of largest size. A coupling is the size of eQVzz/h, for the isotope's tabulated quadrupole moment Q (Stone, IAEA, INDC(NDS)-0833, 2021). A site's number counts its element's sites in the structure's order.", "The gradients are those of the magnetic state, whose order, uneven filling of the orbitals or slight distortion can give a site a gradient or an asymmetry that the structure's symmetry forbids. Where it makes a site's atoms differ, the largest is given. An NQR line leaves out the hyperfine field of that order, which would split it.", "The remaining notes are on the crystal's structure and ground state.", "r²SCAN puts the magnetic metals Cr, Fe and Co too low in energy beside many of their compounds, so one that has been made can seem unstable, most of all where that element is among its competing phases.", "r²SCAN can give a metal moments that are too large, or that the real one lacks, and can choose the wrong order."], "caution": "Some of these results are doubtful; see the notes after them.", "structure": {"cell": {"a": 9.46, "b": 2.954, "c": 8.875, "beta": 110.55}, "sites": [["Ti", "2a", 0, 0, 0], ["V", "4i", -0.0006, 0, 0.6692], ["V", "4i", 0.324, 0, 0.1152], ["V", "4i", 0.3311, 0, 0.4416], ["Fe", "4i", 0.333, 0, 0.7727]], "relaxed_in": "r²SCAN", "starting_structure": "a calculated one from the Alexandria database"}, "values": {"sites": {"Ti": {"Vzz_1e21_V_per_m2": -0.52, "asymmetry": 0.98, "isotope": "49Ti", "quadrupole_coupling_size_MHz": 3.11, "highest_NQR_line_MHz": 0.598}, "V1": {"Vzz_1e21_V_per_m2": 0.9, "asymmetry": 0.7, "Vzz_axis": "at 50° to its shortest bond (to V)", "isotope": "51V", "quadrupole_coupling_size_MHz": 1.13, "highest_NQR_line_MHz": 0.229}, "V2": {"Vzz_1e21_V_per_m2": -2.02, "asymmetry": 0.34, "Vzz_axis": "along b", "isotope": "51V", "quadrupole_coupling_size_MHz": 2.54, "highest_NQR_line_MHz": 0.539}, "V3": {"Vzz_1e21_V_per_m2": 0.7, "asymmetry": 0.17, "Vzz_axis": "at 48° to its shortest bond (to Fe)", "isotope": "51V", "quadrupole_coupling_size_MHz": 0.878, "highest_NQR_line_MHz": 0.188}, "Fe": {"Vzz_1e21_V_per_m2": 2.25, "asymmetry": 0.4}}}, "ground_state": {"method": "r²SCAN", "program": "dft", "energy_above_hull_meV_per_atom": 31, "magnetic_order": "antiferromagnetic", "kind_of_order_is_decided_in_this_method": false}, "notes_on_the_results": {"notes": ["At V3, a coarser mesh of k-points changes the gradient by 6%.", "By Löwdin's projections, V1's d orbitals hold 4.02 electrons, and dxy + dx²−y² − (dxz + dyz)/2 − dz² is −0.03, with z along the axis of Vzz; V2's d orbitals hold 4.05 electrons, and dxy + dx²−y² − (dxz + dyz)/2 − dz² is −0.02, with z along the axis of Vzz; V3's d orbitals hold 4.01 electrons, and dxy + dx²−y² − (dxz + dyz)/2 − dz² is +0.01, with z along the axis of Vzz. These counts move charge from anions to cations, so they compare only between sites with like neighbours, and to about 0.03 electron. A positive imbalance makes Vzz more positive, but uneven p orbitals, which aren't counted, often outweigh it.", "At Ti and Fe, a coarser mesh of k-points may change the gradient by up to a quarter, or by 0.04 × 10²¹ V/m² where it is small.", "Where the asymmetry is near 1, Vzz's sign and axis say little.", "The remaining notes are on the crystal's structure and ground state.", "The magnetic order is undecided, since the lowest states are too close to rank with confidence."]}, "run_times": {"this_property": ["r²SCAN single point with electric field gradients, 2 runs (18 atoms, spin-polarised): 3.9 min (480 k-points) and 7.8 min (900 k-points) on 16 vCPUs (AMD EPYC).", "r²SCAN single point (18 atoms, 480 k-points, spin-polarised): 3.8 min on 16 vCPUs (AMD EPYC).", "Together these used 4.1 vCPU-hours."]}}